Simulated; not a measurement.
{"formula": "Cs3B6H12S4Br", "space_group": "P6_3mc", "property": "orbital make-up of the electronic states", "method": {"name": "r²SCAN, with Löwdin's projections of the states", "program": "our DFT code", "known_error": "In our tests on 61 crystals, our DFT code and VASP agreed within 0.05 eV on a centre and 1 point on a share nine times in ten, but another choice of orbitals often changes a share by 10 to 60% of itself, and typically moves a centre by 0.1 eV, or by 0.3 for an early metal's d and 0.7 for a metal's p."}, "notes": ["Our DFT code projects the states on free atoms' orbitals, made orthogonal by Löwdin's method, and our own script averages over energy, so counts and shares are approximate.", "A shell's centre is the mean energy of the middle 80% of its filled states, over all its element's atoms, and its marks are the means around their 10% and 90% points. Its count includes its share of the bonds, so a formally empty shell has one too.", "Energies are from the valence-band top, and states are counted down to −12 eV, or −17 for Cs 5p, B 2p, S 3p and Br 4p. A shell may have gaps between its marks, so its centre is a mean and needn't be a level. Weight in a distant band can pull a mark far out, and the centre too.", "The shares of the highest filled and the lowest empty state are means over any states that are degenerate with them. Those within 0.3 eV can differ, since a flatter band nearby can outweigh that state.", "The empty d shell of Cs isn't projected on, so the other atoms' shares take in part of that weight.", "These states are calculated without spin–orbit coupling, which would split Br 4p and Cs 5p.", "The remaining notes are on the crystal's structure and ground state.", "The gap in r²SCAN is typically 20 to 30% too narrow, by our tests."], "caution": "Some of these results are doubtful; see the notes after them.", "values": {"filled_shells": {"Cs 5p": {"electrons_per_atom": 6.0, "centre_eV": -6.86, "lower_mark_eV": -7.3, "upper_mark_eV": -6.4}, "B 2p": {"electrons_per_atom": 2.6, "centre_eV": null, "lower_mark_eV": null, "upper_mark_eV": -1.3}, "H 1s": {"electrons_per_atom": 1.0, "centre_eV": -3.3, "lower_mark_eV": -7.4, "upper_mark_eV": -1.1}, "S 3p": {"electrons_per_atom": 4.2, "centre_eV": null, "lower_mark_eV": null, "upper_mark_eV": -0.1}, "Br 4p": {"electrons_per_atom": 5.8, "centre_eV": -0.43, "lower_mark_eV": -0.7, "upper_mark_eV": -0.1}}, "shares_within_0.3_eV_of_the_valence_band_top_percent": {"S 3p": 59, "Br 4p": 20, "H 1s": 9, "B 2p": 8, "the rest": 4}, "shares_within_0.3_eV_of_the_conduction_band_bottom_percent": {"B 2p": 20, "S 3p": 14, "H 1s": 3, "the rest": 63}, "shares_of_the_highest_filled_state_percent": {"Br 4p": 56, "S 3p": 31, "H 1s": 5, "B 2p": 5, "the rest": 3}, "shares_of_the_lowest_empty_state_percent": {"B 2p": 17, "S 3p": 15, "H 1s": 3, "Br 4p": 1, "the rest": 64}}, "structure": {"cell": {"a": 10.479, "c": 8.735}, "sites": [["Cs", "6c", 0.159, 0.841, 0], ["B", "6c", 0.2349, 0.7651, 0.3727], ["B", "6c", 0.432, 0.568, 0.662], ["H", "6c", 0.4297, 0.5703, 0.8003], ["H", "6c", 0.4939, 0.5061, 0.6113], ["H", "12d", 0.1089, 0.4107, 0.329], ["S", "2b", "1/3", "2/3", 0.2904], ["S", "6c", 0.2311, 0.7689, 0.5925], ["Br", "2a", 0, 0, 0.2528]], "relaxed_in": "r²SCAN", "starting_structure": "a calculated one from the Materials Project"}, "ground_state": {"method": "r²SCAN", "program": "our DFT code", "energy_above_hull_meV_per_atom": 0, "magnetic_order": "none"}, "notes_on_the_results": {"notes": ["Part of B 2p lies far down, among the s bands, which pull its lower mark down to −9.5 eV, and can pull its centre too, which comes out at −3.02 eV, so neither is given as a value.", "Part of S 3p lies far down, among the s bands, which pull its lower mark down to −7.2 eV, and can pull its centre too, which comes out at −2.69 eV, so neither is given as a value.", "The highest energy at which Cs 5p holds most of the states is −6.35 eV, and the next band begins 1.25 eV above that.", "The rest of the states lies in shells that aren't named, such as most elements' outer s, or in no orbital, as between the atoms. At the conduction-band bottom it is so large that the named shells are a poor description. Most metals' empty p shells aren't projected on, so their neighbours' counts and shares take in part of that weight."]}, "run_times": {"this_property": ["Our DFT code, r²SCAN single point with density of states (52 atoms, 3×3×3 k-mesh, 252-point k-mesh for the density of states): 66 s on 16 vCPUs (AMD EPYC)."]}}